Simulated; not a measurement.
{"formula": "C3H10NO3P", "space_group": "P2_1", "property": "relaxed structure and formation energy", "method": {"name": "r²SCAN+rVV10", "program": "dft", "known_error": "On molecular and organic crystals with hydrogen in our tests, none with a Hubbard U, it put 14 formation energies 0.1 eV per atom below their measured enthalpies, and made volumes 5% too small, on average. Its competing phases and elements may have used any of our builds. Put on one zero, their energies agreed within 0.13 meV per atom in nine of ten, but about one magnetic run in fifty ended in another state."}, "notes": ["The hull is built from a list of measured and predicted phases of these elements, in the same method. Most of those were relaxed by a learned potential and then loosely by DFT, which in a few left the potential's cell as it was.", "The formation energy leaves out zero-point energy, which matters with so much hydrogen, and in our tests those of compounds rich in N–H bonds lay 0.06 to 0.19 eV per atom below their measured enthalpies.", "The cohesive energy is relative to free atoms, and not to free molecules.", "An organic compound can lie far above the hull and still keep, since its bonds change only over high barriers.", "The groups are judged by their atoms' distances, and leave out bonds to metals.", "A label such as C1 counts that element's sites, in the structure's order.", "The formation energy is relative to graphite, H₂ molecules, black P (measured enthalpies usually start from red P or else from white P, which lies higher), O₂ molecules and N₂ molecules.", "Our list of phases has no other structure of this formula, so none was compared.", "In a crystal of molecules, the gap in r²SCAN+rVV10 was typically 35 to 45% narrower than by G₀W₀ in our tests."], "values": {"formation_energy_eV_per_atom": -0.705, "energy_above_hull_meV_per_atom": 69, "cohesive_energy_eV_per_atom": 4.23, "band_gap_eV": 6.27, "gap_is_direct": true, "least_direct_gap_eV": 6.27, "density_g_per_cm3": 1.57, "volume_Å3_per_atom": 8.17, "magnetic_order": "none", "covalent_groups_of_non_metals_per_formula_unit": {"C3H10NO3P": 1}, "dimensions_of_bonding": 0, "is_polar": true, "nearest_neighbours_Å": {"H–O": 1.0, "H–N": 1.03, "C–H": 1.09, "P–O": 1.5}, "neighbours": {"C1 and C6": "3 H at 1.09 Å and 1 C at 1.52 Å", "C2 and C4": "1 H at 1.09 to 1.10 Å, 1 N at 1.49 Å, 1 C at 1.52 to 1.53 Å (N–C–C 111 to 112°) and 1 P at 1.83 to 1.84 Å", "C3 and C5": "2 H at 1.09 to 1.10 Å (106 to 107° apart) and 2 C at 1.52 to 1.53 Å (C–C–C 113 to 114°)", "H1, H3, H4, H6, H7, H8, H11, H14, H15, H16, H18 and H19": "1 C at 1.09 to 1.10 Å", "H2 and H20": "1 O at 1.00 to 1.01 Å, facing 1 O at 1.55 to 1.58 Å (O–H···O 167 to 179°)", "H5, H10 and H13": "1 N at 1.05 Å, facing 1 O at 1.63 to 1.71 Å (N–H···O 166 to 175°)", "H9, H12 and H17": "1 N at 1.03 to 1.04 Å, facing 1 O at 1.76 to 1.96 Å (N–H···O 149 to 170°)", "P1 and P2": "3 O at 1.50 to 1.58 Å and 1 C at 1.83 to 1.84 Å", "O1, O3, O4 and O5": "1 P at 1.50 to 1.52 Å", "O2 and O6": "1 H at 1.00 to 1.01 Å and 1 P at 1.58 Å", "N1 and N2": "3 H at 1.03 to 1.05 Å and 1 C at 1.49 Å"}, "lowest_mixture_of_other_formulas": [{"formula": "(NH4)4P4O12", "space_group": "Cmce", "share_of_atoms": 0.5, "formation_energy_eV_per_atom": -1.334, "structure_is_from": "the Materials Project"}, {"formula": "CH4", "space_group": "I-43m", "share_of_atoms": 0.417, "formation_energy_eV_per_atom": -0.258, "structure_is_from": "the Materials Project"}, {"formula": "C", "share_of_atoms": 0.083}], "energy_above_that_mixture_meV_per_atom": 69}, "measured": ["Measured at 150 K: a = 9.399 Å, b = 6.251 Å, c = 10.857 Å and β = 105.73° (Fernandes et al., Acta Crystallographica E, 2010; COD 2227894). The relaxed volume is 4.2% smaller. In the measured cell, the relaxed fractional coordinates put every atom but H within 0.13 Å of its measured place, and every H within 0.25 Å. A measured place of H is often rough, above all where it was found with X-rays, which hardly see H and put it too near the atom that it is bonded to.", "Measured: volume 8.53 Å³/atom (150 K, diffraction)."], "structure": {"cell": {"a": 9.326, "b": 6.21, "c": 10.539, "beta": 105.37}, "sites": [["C", "2a", 0.1023, 0, 0.0606], ["C", "2a", 0.1969, 0.8269, 0.737], ["C", "2a", 0.204, 0.1507, 0.1586], ["C", "2a", 0.2262, 0.0788, 0.3011], ["C", "2a", 0.3346, 0.8371, 0.8527], ["C", "2a", 0.3653, 0.6301, 0.9331], ["H", "2a", -0.0045, 0.981, 0.0838], ["H", "2a", 0.0405, 0.6876, 0.2707], ["H", "2a", 0.0814, 0.065, 0.9613], ["H", "2a", 0.1012, 0.7764, 0.7718], ["H", "2a", 0.1106, 0.6354, 0.5687], ["H", "2a", 0.1183, 0.0571, 0.3221], ["H", "2a", 0.1507, 0.8397, 0.0625], ["H", "2a", 0.1562, 0.3128, 0.1488], ["H", "2a", 0.2486, 0.5168, 0.6783], ["H", "2a", 0.2644, 0.4012, 0.3589], ["H", "2a", 0.2674, 0.5785, 0.9636], ["H", "2a", 0.287, 0.2266, 0.4867], ["H", "2a", 0.288, 0.718, 0.5858], ["H", "2a", 0.3124, 0.1639, 0.1372], ["H", "2a", 0.3189, 0.9702, 0.9156], ["H", "2a", 0.3986, 0.4981, 0.8785], ["H", "2a", 0.4186, 0.2513, 0.4117], ["H", "2a", 0.4304, 0.8809, 0.8163], ["H", "2a", 0.4546, 0.656, 1.0222], ["H", "2a", 0.458, 0.2638, 0.7018], ["P", "2a", 0.1465, 0.0867, 0.653], ["P", "2a", 0.3229, 0.8218, 0.3443], ["O", "2a", 0.0453, 0.0348, 0.5208], ["O", "2a", 0.0699, 0.2163, 0.746], ["O", "2a", 0.2089, 0.6464, 0.2939], ["O", "2a", 0.2867, 0.211, 0.653], ["O", "2a", 0.3962, 0.816, 0.4903], ["O", "2a", 0.441, 0.8279, 0.2614], ["N", "2a", 0.2135, 0.6646, 0.6377], ["N", "2a", 0.304, 0.2489, 0.3939]], "relaxed_in": "r²SCAN+rVV10", "before_relaxation": {"source": "a measured one from the Crystallography Open Database", "space_group": "P2_1", "cell": {"a": 9.399, "b": 6.251, "c": 10.857, "beta": 105.73}, "sites": [["C", "2a", 0.1103, 0, 0.0662], ["C", "2a", 0.1989, 0.8305, 0.7298], ["C", "2a", 0.209, 0.1479, 0.1652], ["C", "2a", 0.2274, 0.0741, 0.3028], ["C", "2a", 0.3369, 0.8393, 0.8428], ["C", "2a", 0.3649, 0.6321, 0.9217], ["H", "2a", 0.0135, 0.9873, 0.0833], ["H", "2a", 0.0321, 0.6952, 0.275], ["H", "2a", 0.0979, 0.0593, 0.9804], ["H", "2a", 0.1149, 0.783, 0.7634], ["H", "2a", 0.1217, 0.6542, 0.5709], ["H", "2a", 0.1258, 0.0562, 0.3137], ["H", "2a", 0.1562, 0.8583, 0.0713], ["H", "2a", 0.166, 0.2935, 0.1547], ["H", "2a", 0.244, 0.5332, 0.6697], ["H", "2a", 0.269, 0.3792, 0.364], ["H", "2a", 0.2746, 0.5908, 0.9443], ["H", "2a", 0.283, 0.2182, 0.4755], ["H", "2a", 0.2853, 0.7132, 0.5885], ["H", "2a", 0.3076, 0.1559, 0.1491], ["H", "2a", 0.3269, 0.9593, 0.8994], ["H", "2a", 0.3932, 0.518, 0.8711], ["H", "2a", 0.4055, 0.2312, 0.405], ["H", "2a", 0.4237, 0.8691, 0.8103], ["H", "2a", 0.4448, 0.6554, 0.9999], ["H", "2a", 0.4654, 0.2612, 0.707], ["P", "2a", 0.1479, 0.0899, 0.6511], ["P", "2a", 0.3237, 0.8174, 0.3466], ["O", "2a", 0.0472, 0.0424, 0.5221], ["O", "2a", 0.0714, 0.2117, 0.7425], ["O", "2a", 0.2098, 0.6457, 0.3005], ["O", "2a", 0.2857, 0.2151, 0.6523], ["O", "2a", 0.3983, 0.8165, 0.4877], ["O", "2a", 0.4383, 0.817, 0.2656], ["N", "2a", 0.2149, 0.6698, 0.6323], ["N", "2a", 0.3023, 0.2432, 0.3952]]}}, "notes_on_the_results": {"notes": ["DFT reaches this structure both by itself and after a learned potential has taken the relaxation's first steps. No distortion of lower symmetry was looked for, except any that an order of spins or orbitals brings, so the crystal may be unstable against one.", "The strongest bonds, judged by their lengths, form separate C₃H₁₀PO₃N groups, and the shortest contact between those is H–O at 1.55 Å. Between atoms other than H it is O–O at 2.56 Å.", "The relaxed crystal is itself among the listed phases, and the Materials Project or the COD lists a sample in its space group.", "No moments survive from a start with parallel spins.", "The band gap is direct, at Γ. The valence bands are as high at the zone-boundary point k = (0.5, 0, −0.5), to within 0.01 eV. Here k is in the reciprocal axes of the conventional cell."]}, "run_times": {"relaxation_and_ground_state": ["The learned potential PET-MAD, first guess at the structure, which DFT may not use (72 atoms): 29 s on 4 vCPUs (Intel Xeon).", "r²SCAN+rVV10 single point, 2 runs (72 atoms, 18 k-points, spin-polarised): 25 to 26 s each on 16 vCPUs.", "r²SCAN+rVV10 relaxation, 3 runs (72 atoms): from 34 s (12 k-points, 10 steps) to 2.7 min (18 k-points, 12 steps) on 16 vCPUs, summing to 3.9 min.", "r²SCAN+rVV10 relaxation (72 atoms, 12 k-points, 3 steps): 4 s on one H100 GPU.", "r²SCAN+rVV10 single point with band energies, 2 runs (72 atoms, 18 k-points): 25 s (bands at 21 k-points) and 81 s (bands at 56 k-points) on 16 vCPUs.", "Together these used 1.8 vCPU-hours and 4 s of an H100."]}}